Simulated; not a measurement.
{"formula": "CaMg14CrO16", "space_group": "Pmmm", "property": "band gap", "method": {"name": "HSE06, without phonons or spin–orbit coupling", "program": "dft", "known_error": "In our tests on 44 magnetic insulators of 3d metals, HSE06 missed the measured gap, mostly an edge of absorption, by 0.7 eV on average, and was usually too wide."}, "notes": ["Whether the gap is direct is left open, since the calculated cell is nearly 16 copies of a smaller one, whose bands it folds together.", "The remaining notes are on the crystal's structure and ground state.", "r²SCAN+U can choose the wrong magnetic order, or give one to a crystal that really has none."], "caution": "The crystal's structure or ground state is in some doubt; see the notes after the results.", "values": {"band_gap_eV": 2.06, "gap_type": null, "least_direct_gap_eV": null, "sizes_of_the_largest_moments_within_atomic_spheres_μB": {"Cr": 3.08}}, "structure": {"cell": {"a": 4.276, "b": 8.463, "c": 8.597}, "sites": [["Ca", "1a", 0, 0, 0], ["Mg", "1c", 0, 0, 0.5], ["Mg", "1g", 0, 0.5, 0.5], ["Mg", "2o", 0.5, 0.2553, 0], ["Mg", "2p", 0.5, 0.2507, 0.5], ["Mg", "2s", 0.5, 0, 0.2564], ["Mg", "2t", 0.5, 0.5, 0.2537], ["Mg", "4u", 0, 0.2538, 0.256], ["Cr", "1e", 0, 0.5, 0], ["O", "1b", 0.5, 0, 0], ["O", "1d", 0.5, 0, 0.5], ["O", "1f", 0.5, 0.5, 0], ["O", "1h", 0.5, 0.5, 0.5], ["O", "2m", 0, 0.2631, 0], ["O", "2n", 0, 0.2497, 0.5], ["O", "2q", 0, 0, 0.2632], ["O", "2r", 0, 0.5, 0.2652], ["O", "4v", 0.5, 0.2501, 0.2494]], "relaxed_in": "r²SCAN+U (U = 1 eV on Cr)", "starting_structure": "a calculated one from the Materials Project"}, "ground_state": {"method": "r²SCAN+U", "program": "dft", "energy_above_hull_meV_per_atom": 70, "band_gap_eV": 0.87, "magnetic_order": "ferromagnetic", "kind_of_order_is_decided_in_this_method": false}, "notes_on_the_results": {"notes": ["The remaining notes are on the crystal's structure and ground state.", "The lowest calculated mixture of competing phases rests on the fitted energy of Cr, with which that metal's compounds are usually off by 0.1 eV for each of its atoms, and seldom by over 0.3. Alloys and other metal-rich compounds of Cr are left out in r²SCAN+U, and one of them might lower the mixture.", "The magnetic order is undecided, since the lowest states are too close to rank with confidence.", "The gap depends on the order: in r²SCAN+U and on the same k-points, another state, with opposed spins and no net moment, has a gap that is 0.12 eV wider."]}, "run_times": {"this_property": ["HSE06 single point with band energies (32 atoms, 45 k-points, bands at 8 k-points, spin-polarised): 95 s on 16 vCPUs (AMD EPYC)."]}}